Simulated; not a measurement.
{"series": "Bi on Zr's site in different crystals", "what_changes": "the host, in order of its band gap", "about": "These values are gathered from the members' own records, and the series may have further members that aren't given here. A pair of members is compared in the methods that have both. The methods disagree on it if two put it in opposite orders, each by more than any stated margin, and it's otherwise too close to tell if one is within that margin. Signs are counted likewise. A percentage is null where the mean size is within the margin. Agreement between methods doesn't show that they're right.", "quantities": [{"quantity": "the donor level, at which it stops being positive, in eV below the conduction-band bottom", "methods_and_checks": ["Each member is one guest atom in a supercell at one k-point, corrected for the cell's size, and usually by a larger cell in r²SCAN, which in narrow gaps has four. With VASP its structures were searched for in PBEsol and relaxed in r²SCAN, with rVV10 where that is named. The hybrids HSE06 and DD-RSH-CAM, in our DFT code, start mainly from those and from each other's, and r²SCAN's levels are set against HSE06's band edges, so the three aren't independent. Spin–orbit coupling is left out. Where an element has several sites, members may be on different ones. A value that isn't settled is left out, and the members' own records have further doubts. On 104 measured levels r²SCAN was 14% of the gap off on average, which passed our mark. It missed on 3d metals on a site and in Ge. On 105 measured levels HSE06 was 13% of the gap off on average, which passed our mark. It missed on 3d metals on a site, on interstitials and in Ge. On 98 measured levels DD-RSH-CAM was 16% of the gap off on average, which passed our mark. It missed on 3d metals on a site, on interstitials, in Ge, on single acceptors, on interstitial hydrogen and on 3d metals. The tests of the method as it's run here weren't blind: the calculation, and our rules for which values count, were refined after results on those cases had been seen, though nothing was fitted to them. In earlier blind tests against measurement, all three passed our mark on hydrogen and missed it on single donors, and r²SCAN passed it on 3d metals and missed it on single acceptors. A level in the gap is never negative, so the tally of signs says nothing here."], "members": [{"member": "PbZrO3 (Pbam)", "note": "It is (+1/−1) in r²SCAN and HSE06. It isn't settled in DD-RSH-CAM. The host is probably unstable at 0 K.", "r²SCAN": 2.44, "HSE06": 2.48}, {"member": "ZrO2 (P2_1/c)", "note": "It is (+1/−1) in each method.", "r²SCAN": 3.23, "HSE06": 3.3, "DD-RSH-CAM": 3.68}, {"member": "HfZrO4 (Cmmm)", "note": "It is (+1/−1) in each method.", "r²SCAN": 3.36, "HSE06": 3.27, "DD-RSH-CAM": 3.66}, {"member": "HfZrO4 (P-1)", "note": "It is (+1/−1) in each method.", "r²SCAN": 3.44, "HSE06": 3.43, "DD-RSH-CAM": 3.82}, {"member": "ZrO2 (Pca2_1)", "note": "It is (+1/−1) in each method.", "r²SCAN": 3.54, "HSE06": 3.58, "DD-RSH-CAM": 3.89}, {"member": "HfZrO4 (P2_1)", "note": "It is (+1/−1) in each method.", "r²SCAN": 3.79, "HSE06": 3.75, "DD-RSH-CAM": 4.08}, {"member": "ZrO2 (P4_2/nmc)", "note": "It is (+1/−1) in each method.", "r²SCAN": 3.53, "HSE06": 3.55, "DD-RSH-CAM": 3.88}, {"member": "ZrSiO4 (I4_1/amd)", "r²SCAN": 4.67, "HSE06": 4.68, "DD-RSH-CAM": 5.28}], "agreement": {"margin": 0.05, "all methods": {"on_each_member's_sign": {"agree": 8, "disagree": 0}, "on_each_pair's_order": {"agree": 26, "disagree": 0, "too_close_to_tell": 2}}, "HSE06 against r²SCAN": {"on_each_member's_sign": {"agree": 8, "disagree": 0}, "on_each_pair's_order": {"agree": 26, "disagree": 0, "too_close_to_tell": 2}, "mean_difference": 0.005, "mean_absolute_difference_as_percent_of_the_mean_size": 1.1, "mean_absolute_difference_in_changes_between_members_as_percent_of_their_mean_size": 8.8}, "DD-RSH-CAM against r²SCAN": {"on_each_member's_sign": {"agree": 7, "disagree": 0}, "on_each_pair's_order": {"agree": 19, "disagree": 0, "too_close_to_tell": 2}, "mean_difference": 0.39, "mean_absolute_difference_as_percent_of_the_mean_size": 10.7, "mean_absolute_difference_in_changes_between_members_as_percent_of_their_mean_size": 24.4}}}, {"quantity": "the acceptor level, at which it turns negative, in eV above the valence-band top", "methods_and_checks": ["Each member is one guest atom in a supercell at one k-point, corrected for the cell's size, and usually by a larger cell in r²SCAN, which in narrow gaps has four. With VASP its structures were searched for in PBEsol and relaxed in r²SCAN, with rVV10 where that is named. The hybrids HSE06 and DD-RSH-CAM, in our DFT code, start mainly from those and from each other's, and r²SCAN's levels are set against HSE06's band edges, so the three aren't independent. Spin–orbit coupling is left out. Where an element has several sites, members may be on different ones. A value that isn't settled is left out, and the members' own records have further doubts. On 104 measured levels r²SCAN was 14% of the gap off on average, which passed our mark. It missed on 3d metals on a site and in Ge. On 105 measured levels HSE06 was 13% of the gap off on average, which passed our mark. It missed on 3d metals on a site, on interstitials and in Ge. On 98 measured levels DD-RSH-CAM was 16% of the gap off on average, which passed our mark. It missed on 3d metals on a site, on interstitials, in Ge, on single acceptors, on interstitial hydrogen and on 3d metals. The tests of the method as it's run here weren't blind: the calculation, and our rules for which values count, were refined after results on those cases had been seen, though nothing was fitted to them. In earlier blind tests against measurement, all three passed our mark on hydrogen and missed it on single donors, and r²SCAN passed it on 3d metals and missed it on single acceptors. A level in the gap is never negative, so the tally of signs says nothing here."], "members": [{"member": "PbZrO3 (Pbam)", "note": "It is (+1/−1) in r²SCAN and HSE06. It isn't settled in DD-RSH-CAM. The host is probably unstable at 0 K.", "r²SCAN": 1.42, "HSE06": 1.44}, {"member": "ZrO2 (P2_1/c)", "note": "It is (+1/−1) in each method.", "r²SCAN": 1.98, "HSE06": 1.99, "DD-RSH-CAM": 2.65}, {"member": "HfZrO4 (Cmmm)", "note": "It is (+1/−1) in each method.", "r²SCAN": 1.94, "HSE06": 2.08, "DD-RSH-CAM": 2.86}, {"member": "HfZrO4 (P-1)", "note": "It is (+1/−1) in each method.", "r²SCAN": 1.94, "HSE06": 2.02, "DD-RSH-CAM": 2.71}, {"member": "ZrO2 (Pca2_1)", "note": "It is (+1/−1) in each method.", "r²SCAN": 1.96, "HSE06": 1.95, "DD-RSH-CAM": 2.59}, {"member": "HfZrO4 (P2_1)", "note": "It is (+1/−1) in each method.", "r²SCAN": 1.92, "HSE06": 1.99, "DD-RSH-CAM": 2.65}, {"member": "ZrO2 (P4_2/nmc)", "note": "It is (+1/−1) in each method.", "r²SCAN": 2.18, "HSE06": 2.16, "DD-RSH-CAM": 2.76}, {"member": "ZrSiO4 (I4_1/amd)", "r²SCAN": 2.09, "HSE06": 1.93, "DD-RSH-CAM": 2.78}], "agreement": {"margin": 0.05, "all methods": {"on_each_member's_sign": {"agree": 8, "disagree": 0}, "on_each_pair's_order": {"agree": 10, "disagree": 5, "too_close_to_tell": 13}}, "HSE06 against r²SCAN": {"on_each_member's_sign": {"agree": 8, "disagree": 0}, "on_each_pair's_order": {"agree": 13, "disagree": 4, "too_close_to_tell": 11}, "mean_difference": 0.0163, "mean_absolute_difference_as_percent_of_the_mean_size": 3.3, "mean_absolute_difference_in_changes_between_members_as_percent_of_their_mean_size": 45.2}, "DD-RSH-CAM against r²SCAN": {"on_each_member's_sign": {"agree": 7, "disagree": 0}, "on_each_pair's_order": {"agree": 7, "disagree": 2, "too_close_to_tell": 12}, "mean_difference": 0.713, "mean_absolute_difference_as_percent_of_the_mean_size": 35.6, "mean_absolute_difference_in_changes_between_members_as_percent_of_their_mean_size": 121.4}}}, {"quantity": "formation energy from the elements at 0 K, with the Fermi level in mid-gap, in eV", "methods_and_checks": ["The guest comes from its element at 0 K, and any atom that it replaces returns to its own, so no compound limits their chemical potentials. The Fermi level is in the middle of HSE06's gap, and each method has its own lowest charge there. The elements have r²SCAN's structures and magnetic orders in each method, but for weak moments and moves worth under 0.05 eV, and any change that r²SCAN found in a larger supercell is added in each. Unless it's noted otherwise, the r²SCAN and rev-vdW-DF2 values are VASP's, shifted by our DFT code's difference from it on single points in r²SCAN. The HSE06 value comes from the same code and supercells as its levels, with no dispersion forces. The rev-vdW-DF2 value comes from single points in VASP on r²SCAN's structures and spins, at each charge within 0.5 eV of the lowest in r²SCAN. HSE06's and rev-vdW-DF2's formation energies haven't been checked against measurements."], "members": [{"member": "PbZrO3 (Pbam)", "note": "HSE06's value rests on elemental Zr, and a hybrid is poorly suited to a metal with partly filled d bands. The host is probably unstable at 0 K.", "r²SCAN": 7.89, "HSE06": 7.99, "rev-vdW-DF2": 7.32}, {"member": "ZrO2 (P2_1/c)", "note": "HSE06's value rests on elemental Zr, and a hybrid is poorly suited to a metal with partly filled d bands.", "r²SCAN": 8.3, "HSE06": 8.34, "rev-vdW-DF2": 7.68}, {"member": "HfZrO4 (Cmmm)", "note": "HSE06's value rests on elemental Zr, and a hybrid is poorly suited to a metal with partly filled d bands.", "r²SCAN": 7.95, "HSE06": 8.04, "rev-vdW-DF2": 7.4}, {"member": "HfZrO4 (P-1)", "note": "HSE06's value rests on elemental Zr, and a hybrid is poorly suited to a metal with partly filled d bands.", "r²SCAN": 8.28, "HSE06": 8.37, "rev-vdW-DF2": 7.74}, {"member": "ZrO2 (Pca2_1)", "note": "HSE06's value rests on elemental Zr, and a hybrid is poorly suited to a metal with partly filled d bands.", "r²SCAN": 7.99, "HSE06": 8.03, "rev-vdW-DF2": 7.35}, {"member": "HfZrO4 (P2_1)", "note": "HSE06's value rests on elemental Zr, and a hybrid is poorly suited to a metal with partly filled d bands.", "r²SCAN": 7.94, "HSE06": 8.05, "rev-vdW-DF2": 7.39}, {"member": "ZrO2 (P4_2/nmc)", "note": "HSE06's value rests on elemental Zr, and a hybrid is poorly suited to a metal with partly filled d bands.", "r²SCAN": 8.07, "HSE06": 8.09, "rev-vdW-DF2": 7.45}, {"member": "ZrSiO4 (I4_1/amd)", "note": "HSE06's value rests on elemental Zr, and a hybrid is poorly suited to a metal with partly filled d bands.", "r²SCAN": 8.27, "HSE06": 8.23, "rev-vdW-DF2": 7.85}], "agreement": {"margin": 0.1, "all methods": {"on_each_member's_sign": {"agree": 8, "disagree": 0}, "on_each_pair's_order": {"agree": 15, "disagree": 2, "too_close_to_tell": 11}}, "HSE06 against r²SCAN": {"on_each_member's_sign": {"agree": 8, "disagree": 0}, "on_each_pair's_order": {"agree": 15, "disagree": 0, "too_close_to_tell": 13}, "mean_difference": 0.0562, "mean_absolute_difference_as_percent_of_the_mean_size": 0.8, "mean_absolute_difference_in_changes_between_members_as_percent_of_their_mean_size": 29.4}, "rev-vdW-DF2 against r²SCAN": {"on_each_member's_sign": {"agree": 8, "disagree": 0}, "on_each_pair's_order": {"agree": 16, "disagree": 0, "too_close_to_tell": 12}, "mean_difference": -0.564, "mean_absolute_difference_as_percent_of_the_mean_size": 7.0, "mean_absolute_difference_in_changes_between_members_as_percent_of_their_mean_size": 38.7}}}]}